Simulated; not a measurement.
{"formula": "CoGe2F6", "space_group": "C2/c", "property": "magnetic ordering temperature, exchange couplings and magnons", "method": {"name": "r²SCAN+U (U = 2.3 eV on Co) fit to collinear orders' energies, with a classical Monte Carlo", "program": "The DFT code and UppASD 6.0.2", "known_error": "On oxides and fluorides with a U it was mostly too low, and came within a quarter of the measured ordering temperature for 7 of 9 in our first test but only 1 of 11 in a second, where it gave 0.1 to 2 times the measured one, and it was far too high for a ferromagnetic iodide."}, "notes": ["These values belong to the calculated collinear order, which may well not be the real one, and another order would have others.", "The couplings are from the energies of collinear orders, with the relaxed crystal held. 14 runs were made, in cells of up to 36 atoms. The k-meshes have 24 to 45 points.", "The model leaves out anisotropy, which can hold a collinear order against a small gain.", "The Curie–Weiss temperature is much rougher than an ordering temperature, and can have the wrong sign where couplings compete.", "A coupling's neighbours are the number of such pairs that an atom of its first site has, on average.", "With the same couplings, quantum spins S would have mean-field and Curie–Weiss temperatures (S + 1)/S times as large as these classical ones.", "With a U the couplings and magnons may still be too strong. Classical spins order too low, which can hide that in the temperature.", "The remaining notes are on the crystal's structure and ground state.", "In our tests on five chlorides and bromides, the gap in r²SCAN with a U was up to 1.5 eV too narrow. We have tested no fluoride, whose gap may be several eV too narrow.", "r²SCAN+U can choose the wrong magnetic order, or give one to a crystal that really has none."], "caution": "Some of these results are doubtful; see the notes after them.", "structure": {"cell": {"a": 9.169, "b": 11.004, "c": 5.476, "beta": 105.49}, "sites": [["Co", "4e", 0, 0.0704, 0.25], ["Ge", "8f", 0.1526, 0.3711, 0.141], ["F", "8f", 0.1074, 0.3701, 0.4518], ["F", "8f", 0.1188, 0.0658, 0.6206], ["F", "8f", 0.1381, 0.2007, 0.1487]], "relaxed_in": "r²SCAN+U (U = 2.3 eV on Co)", "starting_structure": "a calculated one from the Alexandria database"}, "values": {"curie_temperature_K": null, "mean_field_temperature_K": null, "curie_weiss_temperature_K": 5.7, "model_keeps_the_order": false, "magnon_bandwidth_meV": null, "mean_spins_with_what_they_induce_μB": {"Co": 3.0}, "chief_couplings": [{"pair": "Co–Co", "distance_Å": 3.15, "neighbours": 2, "J_meV": 0.75}, {"pair": "Co–Co", "distance_Å": 6.12, "neighbours": 2, "J_meV": -0.04}, {"pair": "Co–Co", "distance_Å": 7.16, "neighbours": 4, "J_meV": 0.01}]}, "ground_state": {"method": "r²SCAN+U", "program": "dft", "energy_above_hull_meV_per_atom": 113, "magnetic_order": "ferromagnetic", "kind_of_order_is_decided_in_this_method": false}, "notes_on_the_results": {"notes": ["They are fitted to E = −Σ J e·e over pairs of unit vectors, so a positive J favours parallel spins. There are 5 couplings, out to 7.2 Å, which take in those of longer bonds. Of the couplings, 2 are too small to tell from none, and taken as none. The fit misses the energies by 0.00 meV per spin, where those energies span 1.6 meV per spin.", "All of one atom's couplings add up to: Co +1.47 meV.", "Cooled in UppASD, the model ends in another collinear order, 0.03 meV per spin below this order. That gain is 3.9% of the cooled state's energy. In that state the Co–Co pairs at 6.12 Å that are parallel in this order have a mean cosine of −1.00, and the Co–Co pairs at 7.16 Å that are parallel in this order have a mean cosine of −1.00.", "In a classical Monte Carlo (UppASD) the cooled state orders at 1.1 K, against 5.9 K in mean field. Since that state isn't the collinear order that was calculated, neither of its temperatures is given as a value. Its couplings of over a twentieth of the strongest join the spins only into chains. The Monte Carlo's figure then rests on what little holds the order together, and on the shape of the sample that was simulated, so it isn't given as a value. Whether and where the real crystal orders would also depend on quantum fluctuations and on the anisotropy, which is left out.", "The remaining notes are on the crystal's structure and ground state.", "The magnetic order is undecided, since the lowest states are too close to rank with confidence."]}, "run_times": {"this_property": ["r²SCAN+U single point, 2 runs (18 atoms, 45 k-points, spin-polarised): 24 to 34 s each on 4 vCPUs (AMD EPYC).", "r²SCAN+U single point, 12 runs (36 atoms, 24 k-points, spin-polarised): 13 to 24 s each on 16 vCPUs (AMD EPYC), summing to 4.0 min.", "UppASD, classical Heisenberg Monte Carlo temperature scan with the model's ground state (2 spins and 8 couplings per cell, supercells of some thousands of spins): 29 s on 16 vCPUs (AMD EPYC).", "Together these used 75 vCPU-minutes."]}}